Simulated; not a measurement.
{"formula": "Sc4Mg3Zr", "space_group": "P4/mmm", "property": "relaxed structure and formation energy", "method": {"name": "r²SCAN", "program": "dft", "known_error": "On alloys and other crystals with few anions or none in our tests, it missed measured formation enthalpies by 0.05 eV per atom and volumes by 1.5% on average. Its competing phases and elements may have used any of our builds. Put on one zero, their energies agreed within 0.13 meV per atom in nine of ten, but about one magnetic run in fifty ended in another state."}, "notes": ["A learned potential took the relaxation's first steps, and DFT finished it. No distortion of lower symmetry was looked for, except any that an order of spins or orbitals brings, so the crystal may be unstable against one.", "The hull is built from a list of measured and predicted phases of these elements, in the same method. Most of those were relaxed by a learned potential and then loosely by DFT, which in a few left the potential's cell as it was.", "In our tests the cohesive energies of 22 transition metals missed by 0.4 eV per atom on average, and a compound carries its elements' errors in proportion.", "The states at the Fermi level are averaged over about 0.1 eV.", "A label such as Sc1 counts that element's sites, in the structure's order.", "The formation energy is relative to hcp Sc (ferromagnetic in r²SCAN, unlike the real metal; the moments lower that metal by about 40 meV per Sc atom), hcp Mg and ω-Zr (lower in r²SCAN than its usual form).", "Our list of phases has no other structure of this formula, so none was compared."], "structure": {"cell": {"a": 3.276, "c": 17.61}, "sites": [["Sc", "2g", 0, 0, 0.1246], ["Sc", "2g", 0, 0, 0.3763], ["Mg", "1c", 0.5, 0.5, 0], ["Mg", "2h", 0.5, 0.5, 0.2482], ["Zr", "1d", 0.5, 0.5, 0.5]], "relaxed_in": "r²SCAN", "before_relaxation": {"source": "a calculated one from the Alexandria database", "space_group": "P4/mmm", "cell": {"a": 3.264, "c": 17.659}, "sites": [["Sc", "2g", 0, 0, 0.1241], ["Sc", "2g", 0, 0, 0.3768], ["Mg", "1c", 0.5, 0.5, 0], ["Mg", "2h", 0.5, 0.5, 0.2476], ["Zr", "1d", 0.5, 0.5, 0.5]]}}, "values": {"formation_energy_eV_per_atom": -0.023, "energy_above_hull_meV_per_atom": 16, "cohesive_energy_eV_per_atom": 3.39, "band_gap_eV": 0.0, "states_at_fermi_level_per_eV_per_atom": 0.85, "unenhanced_sommerfeld_coefficient_mJ_per_K2_per_mol_of_atoms": 2.01, "density_g_per_cm3": 3.02, "volume_Å3_per_atom": 23.62, "magnetic_order": "none", "dimensions_of_bonding": 3, "is_polar": false, "nearest_neighbours_Å": {"Sc–Mg": 3.18, "Sc–Zr": 3.18}, "neighbours": {"Sc1": "8 Mg (4 at 3.18 and 4 at 3.19 Å) and 4 Sc at 3.28 Å [cuboctahedron]", "Sc2": "4 Zr at 3.18 Å, 4 Mg at 3.23 Å and 4 Sc at 3.28 Å [cuboctahedron]", "Mg1": "8 Sc at 3.19 Å and 4 Mg at 3.28 Å [cuboctahedron]", "Mg2": "8 Sc (4 at 3.18 and 4 at 3.23 Å) and 4 Mg at 3.28 Å [cuboctahedron]", "Zr": "8 Sc at 3.18 Å and 4 Zr at 3.28 Å [cuboctahedron]"}, "lowest_mixture_of_other_formulas": [{"formula": "ScMg2Zr", "space_group": "P4mm", "share_of_atoms": 0.5, "formation_energy_eV_per_atom": -0.057, "structure_is_from": "Alexandria"}, {"formula": "Sc4Mg3", "space_group": "I4/mmm", "share_of_atoms": 0.292, "formation_energy_eV_per_atom": -0.036, "structure_is_from": "Alexandria"}, {"formula": "Sc", "share_of_atoms": 0.208}], "energy_above_that_mixture_meV_per_atom": 16}, "notes_on_the_results": {"notes": ["No lower state came from starting with parallel or opposed spins. The first, coarse run had moments, which died in the relaxation."]}, "run_times": {"relaxation_and_ground_state": ["The learned potential PET-MAD, first guess at the structure, which DFT may not use (8 atoms): 8 s on 4 vCPUs (AMD EPYC).", "r²SCAN single point, 11 runs (8 atoms): from 9 s (288 k-points, light settings) to 26 s (288 k-points, spin-polarised, light settings) on 4 vCPUs (AMD EPYC), summing to 3.4 min.", "r²SCAN single point, 6 runs (16 atoms, 144 k-points, spin-polarised, light settings): 9 to 19 s each on 16 vCPUs (AMD EPYC), summing to 89 s.", "r²SCAN relaxation, 2 runs (8 atoms, 196 k-points, spin-polarised, 5 steps): 15 to 17 s each on 16 vCPUs (AMD EPYC).", "r²SCAN single point with band energies (8 atoms, 288 k-points, bands at 141 k-points): 7 s on 16 vCPUs (AMD EPYC).", "Together these used 48 vCPU-minutes."]}}